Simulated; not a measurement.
{"formula": "HfNi4Cu", "space_group": "F-43m", "property": "Bader charges", "method": {"name": "r²SCAN, with Bader's analysis of the density", "program": "our DFT code", "known_error": "In our tests on over 100 crystals, our DFT code's and VASP's mean charges of an element differed by 0.01 e in the median, and by about 0.3 e at most, in perchlorates, where our DFT code's match a calculation with all the electrons."}, "notes": ["A Bader charge is not an oxidation state: in a salt it's usually smaller, and in an alloy it also counts how the atoms share the space.", "Our own script averages the atoms' charges, and gives any maximum of the density on a bond between two like atoms of a non-metal or metalloid to those atoms.", "Electrons between the atoms, as in an electride, count as an atom's unless the density has a maximum there.", "The values leave out spin–orbit coupling."], "structure": {"cell": {"a": 6.64}, "sites": [["Hf", "4a", 0, 0, 0], ["Ni", "16e", 0.624, 0.624, 0.624], ["Cu", "4c", 0.25, 0.25, 0.25]], "relaxed_in": "r²SCAN", "starting_structure": "a calculated one from the Open Quantum Materials Database"}, "values": {"mean_charges_e": {"Hf": 1.73, "Ni": -0.41, "Cu": -0.1}, "mean_basin_volumes_Å3": {"Hf": 12.6, "Ni": 12.0, "Cu": 12.8}}, "ground_state": {"method": "r²SCAN", "program": "our DFT code", "energy_above_hull_meV_per_atom": 0, "magnetic_order": "none"}, "run_times": {"this_property": ["Our DFT code, r²SCAN single point with Bader charges (6 atoms, 11×11×11 k-mesh): 20 s on 4 vCPUs (AMD EPYC)."]}}